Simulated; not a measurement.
{"formula": "LaCu2PuO2Te2", "space_group": "P4mm", "property": "magnetic ordering temperature, exchange couplings and magnons", "method": {"name": "r²SCAN linear response, with a classical Monte Carlo", "program": "The DFT code and UppASD 6.0.2", "known_error": "Our tests had too few crystals with such spins to give its error."}, "notes": ["These values belong to the calculated collinear order, which may well not be the real one, and another order would have others.", "The spins are turned slightly, with all the electrons free to relax, and the energy is mapped on E = −Σ J e·e over pairs of unit vectors, so a positive J favours parallel spins.", "The response is on a k-mesh of 108 points, with 172 empty bands and a smearing of 0.05 eV.", "The Curie–Weiss temperature is much rougher than an ordering temperature, and can have the wrong sign where couplings compete.", "With the same couplings, quantum spins S would have mean-field and Curie–Weiss temperatures (S + 1)/S times as large as these classical ones.", "The remaining notes are on the crystal's structure and ground state.", "A partly filled 5f shell has several states in r²SCAN, and a calculation can end in one that is up to 0.1 eV per atom above the lowest, with another gap and another ranking of the magnetic orders.", "r²SCAN puts the filled 5f levels of plutonium too high and the empty ones too low, so the real gap may be much wider than r²SCAN's.", "r²SCAN can choose the wrong magnetic order, or give one to a crystal that really has none."], "caution": "Some of these results are doubtful; see the notes after them.", "values": {"neel_temperature_K": null}, "structure": {"cell": {"a": 4.134, "c": 9.368}, "sites": [["La", "1a", 0, 0, 0], ["Cu", "2c", 0.5, 0, 0.3746], ["Pu", "1b", 0.5, 0.5, 0.7497], ["O", "2c", 0.5, 0, 0.8685], ["Te", "1a", 0, 0, 0.5495], ["Te", "1b", 0.5, 0.5, 0.197]], "relaxed_in": "r²SCAN", "starting_structure": "a calculated one from the Open Quantum Materials Database"}, "ground_state": {"method": "r²SCAN", "program": "dft", "energy_above_hull_meV_per_atom": 32, "magnetic_order": "antiferromagnetic"}, "notes_on_the_results": {"notes": ["Because of the f moments of Pu, none of the figures below is given as a value.", "In this calculation it is an insulator, with a gap of 0.50 eV. That is judged on a k-mesh, between whose points so narrow a gap may close. Its spins are Pu 5.00 μB, with what they induce around them. Spin–orbit coupling is left out, and the functional describes the f moments of Pu badly, so what follows may be far from the truth.", "The chief couplings in meV, each with the first atom's number of such neighbours and how their spins lie: Pu–Pu −0.55 (2 at 4.13 Å, opposed), −0.17 (2 at 4.13 Å, parallel), +0.07 (4 at 5.85 Å, opposed), +0.05 (2 at 8.27 Å, parallel), 0.00 (2 at 8.27 Å, parallel), −0.02 (8 at 10.24 Å, half opposed).", "All of one atom's couplings add up to: Pu +0.52 meV. In such a sum each counts as positive where it favours this order. The model fades them out between 7 and 14 Å, and each sum is of the faded ones, though the chief couplings are given whole. Pairs that the crystal's symmetry relates have different couplings in this order, which no Heisenberg model on a rigid lattice would give. One cause may be that the order strains the cell, so that the pairs' lengths differ from those listed by up to 0.02 Å. The couplings are therefore averaged, and then add up to: Pu −0.22 meV. In the model, parallel spins lie 0.47 meV per spin above this order, with the structure held.", "Cooled in UppASD, the model ends in another collinear order, 1.1 meV per spin below this order. In that state the Pu–Pu pairs at 4.13 Å that are parallel in this order have a mean cosine of −1.00, and the Pu–Pu pairs at 5.85 Å that are opposed in this order have a mean cosine of +1.00. That is for the averaged couplings. With those that were calculated, a small turn lowers this order's energy markedly, so a canted state or another order may lie lower.", "In a classical Monte Carlo (UppASD) the cooled state orders at 4.9 K, against 7.3 K in mean field. That state isn't the collinear order that was calculated. Couplings from small turns may not hold so far from the calculated order, so they suggest only that turning some spins would lower it. The Curie–Weiss temperature is −4.5 K for these classical spins.", "In our tests this response put near neighbours' couplings up to about 4 meV too far in favour of the order that it started from. With couplings as weak as these, that can decide whether the order is stable, and raise its temperature and its magnons' energies and speeds.", "The remaining notes are on the crystal's structure and ground state.", "The ground state's moments on plutonium are the spins alone, without the orbital moments that spin–orbit coupling brings. The real moments on plutonium, and their order, may be quite different, or they may vanish.", "In its magnetic order, a distortion strains the crystal by up to 0.2%, which is averaged out in the structure that is given."]}, "run_times": {"this_property": ["r²SCAN single point (16 atoms, 60 k-points, spin-polarised, light settings): 59 s on 4 vCPUs (Intel Xeon).", "r²SCAN single point with exchange couplings (16 atoms, 108 k-points, spin-polarised): 9.2 min on 32 vCPUs (Intel Xeon).", "UppASD, classical Heisenberg Monte Carlo temperature scan with the model's ground state (2 spins and 78 couplings per cell, supercells of some thousands of spins): 38 s on 16 vCPUs (Intel Xeon).", "Together these used 5.1 vCPU-hours."]}}